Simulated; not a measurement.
{"formula": "Na2NpO2F4", "space_group": "C2/m", "property": "refractive index and optical absorption", "method": {"name": "r²SCAN by independent particles, moved to HSE06's gap, without excitons, local fields, phonons or spin–orbit coupling", "program": "dft", "known_error": "We have no test on magnets, and in our tests on 54 other crystals with direct gaps over 1.2 eV, it missed the refractive index measured below the gap by 3% on average."}, "notes": ["Spin–orbit coupling, which is left out, splits a partly filled f shell, and may change the gap and this spectrum markedly.", "The onsets share the error of HSE06's gap. We have no test on such magnets, and in our tests on four magnetic dioxides of actinides HSE06 missed the measured gap by 0.3 eV on average.", "The remaining notes are on the crystal's structure and ground state.", "A partly filled 5f shell has several states in r²SCAN, and a calculation can end in one that is up to 0.1 eV per atom above the lowest, with another gap and another ranking of the magnetic orders.", "The ground state's moments on neptunium are the spins alone, without the orbital moments that spin–orbit coupling brings. The real moments on neptunium, and their order, may be quite different, or they may vanish.", "r²SCAN puts the filled 5f levels of neptunium too high and the empty ones too low, so the real gap may be much wider than r²SCAN's, as it was by 1.5 to 2 eV in our tests of three dioxides.", "With spin–orbit coupling a gap in r²SCAN is usually too narrow, so it needn't be nearer the real one than the gap without.", "r²SCAN can choose the wrong magnetic order, or give one to a crystal that really has none."], "caution": "Some of these results are doubtful; see the notes after them.", "structure": {"cell": {"a": 10.192, "b": 6.2, "c": 4.162, "beta": 106.61}, "sites": [["Na", "4i", 0.3778, 0, 0.6364], ["Np", "2a", 0, 0, 0], ["O", "4i", 0.1415, 0, 0.371], ["F", "8j", 0.0903, 0.2851, 0.8311]], "relaxed_in": "r²SCAN", "starting_structure": "a calculated one from the Alexandria database"}, "values": {"refractive_index_at_long_wavelengths": 1.59, "electronic_permittivity": 2.54, "refractive_index_at_589_nm": 1.61, "refractive_index_at_589_nm_by_polarisation": {"at 33° from a": 1.5, "along b": 1.59, "at 50° from c": 1.73}, "birefringence_at_long_wavelengths": 0.225, "birefringence_at_589_nm": 0.231, "abbe_number": 52, "onset_of_direct_absorption_at_1_per_μm_eV": 4.82, "onset_above_band_gap_eV": 0.71, "onset_of_direct_absorption_at_10_per_μm_eV": 6.39, "direct_absorption_at_589_nm_per_μm": 0, "efficiency_of_an_ideal_solar_cell_0.5_μm_thick_by_direct_absorption_percent": 0.0}, "ground_state": {"method": "r²SCAN", "program": "dft", "energy_above_hull_meV_per_atom": 28, "magnetic_order": "antiferromagnetic", "kind_of_order_is_decided_in_this_method": false}, "notes_on_the_results": {"notes": ["Every transition is moved up by 2.55 eV, which makes the least direct gap 4.11 eV, as in HSE06. That is also its band gap.", "The transition across r²SCAN's least direct gap is forbidden or nearly so: its Kane energy 2|p|²/m is under 0.01 eV. No transition at that point up to 3.0 eV higher has a mean Kane energy of 1 eV.", "Direct absorption that is under 1 per μm, but can still matter in a thick piece, begins at the least direct gap of 4.11 eV.", "Some polarisation reaches 1 per μm at 4.79 eV, but from 5.32 to 5.58 eV none does, and only at 6.18 eV do they all. The first polarisation lies perpendicular to the ab plane and the last at 46° from a, 45° apart. In between, the strongest absorption falls back to 0.00 per μm, at 5.02 eV.", "Up to 11 eV, the mean ε₂, smoothed by 0.1 eV, has peaks of 1.5 at 6.6 eV, 2.4 at 8.1 eV, 2.7 at 8.4 eV and 0.99 at 10.5 eV.", "The shift exceeds the gap that it corrects, so the strength of the absorption near the edge is uncertain. Where that absorption is strong, the index is uncertain too, even at long wavelengths. In a magnet one shift for all transitions is crude, and those within an ion's own shell, which colour many such crystals, are missing. With Np, spin–orbit coupling could lower the edge by anything from almost nothing to about 1.2 eV, and no value from this spectrum is corrected for that. If p, d or f levels of Np form a band edge, spin–orbit coupling mixes them, which can brighten a weak or forbidden transition, though not one that parity forbids, and can shrink the spread between polarisations. r²SCAN misplaces the f levels of Np, so the transitions from or to them are unreliable.", "A weaker band lies below the main absorption, and the onset at 1 per μm may be either's.", "The remaining notes are on the crystal's structure and ground state.", "The magnetic order is undecided, since the lowest states are too close to rank with confidence.", "The gap depends on the order: in r²SCAN and on the same k-points, another state, with a net moment of 1.0 μB per formula unit, has a gap that is 0.10 eV narrower."]}, "run_times": {"this_property": ["HSE06 single point with band energies, 2 runs (18 atoms, 36 k-points, bands at 7 k-points, spin-polarised): 4.9 to 5.2 min each on 16 vCPUs (Intel Xeon).", "PBEsol+U single point, 2 runs (18 atoms, 12 k-points, spin-polarised): 20 to 21 s each on 4 vCPUs (Intel Xeon).", "PBEsol+U search for the lowest filling of the orbitals (18 atoms, 12 k-points, spin-polarised, light settings): 53 s on 4 vCPUs (Intel Xeon).", "r²SCAN single point with independent-particle optics, 2 runs (18 atoms, 162 k-points, spin-polarised): 79 s (1 k-point for the optics, 50 empty bands) and 13 min (79 empty bands, k·p interpolation between the k-points) on 16 vCPUs (Intel Xeon).", "Together these used 6.6 vCPU-hours."]}}